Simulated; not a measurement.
{"formula": "TlLaI", "space_group": "R-3m", "property": "refractive index and optical absorption", "method": {"name": "r²SCAN with spin–orbit coupling, by independent particles, with the shift that would give HSE06's gap without the coupling, and without excitons, local fields or phonons", "program": "dft", "known_error": "In our tests it missed 15 measured gaps of compounds of Tl, Pb or Bi by 0.4 eV on average, mostly too low, and eight refractive indices were 4% too high."}, "notes": ["Each transition is smeared by 0.1 eV, which limits how well an onset is placed.", "Local fields would lower the index and the absorption most for light polarised perpendicular to its layers. In our tests on four layered semiconductors, that index less the one within the layers was 0.2 to 0.6 too high, so a large birefringence may be half the real one, and a small one many times too small or of the wrong sign. r²SCAN misplaces the f levels of La, so the transitions from or to them are unreliable.", "In our tests on five halides of Tl or Pb, HSE06's gap with the coupling was 0.4 to 1.0 eV narrower than the measured one.", "The remaining notes are on the crystal's structure and ground state.", "With spin–orbit coupling a gap in r²SCAN+rVV10 is usually too narrow, so it needn't be nearer the real one than the gap without."], "caution": "The crystal's structure or ground state is in some doubt; see the notes after the results.", "structure": {"cell": {"a": 4.712, "c": 34.627}, "sites": [["Tl", "6c", 0, 0, 0.1506], ["La", "6c", 0, 0, 0.4362], ["I", "6c", 0, 0, 0.2858]], "relaxed_in": "r²SCAN+rVV10", "starting_structure": "a calculated one from the Alexandria database"}, "values": {"refractive_index_at_long_wavelengths": 3.55, "electronic_permittivity": 12.6, "refractive_index_at_589_nm": 3.54, "refractive_index_at_589_nm_by_polarisation": {"across c": 3.63, "along c": 3.36}, "birefringence_at_long_wavelengths": 0.439, "birefringence_at_589_nm": 0.276, "abbe_number": null, "onset_of_direct_absorption_at_1_per_μm_eV": 0.99, "onset_above_band_gap_eV": 0.57, "onset_of_direct_absorption_at_10_per_μm_eV": 1.38, "direct_absorption_at_589_nm_per_μm": 35, "efficiency_of_an_ideal_solar_cell_0.5_μm_thick_by_direct_absorption_percent": 7.4}, "ground_state": {"method": "r²SCAN+rVV10", "program": "dft", "energy_above_hull_meV_per_atom": 0, "magnetic_order": "none"}, "notes_on_the_results": {"notes": ["Every transition is moved up by 0.29 eV, which without the coupling would make the least direct gap 1.27 eV, as in HSE06. The coupling narrows r²SCAN's least direct gap by 0.31 eV, to 0.67 eV, which the shift makes 0.96 eV. It narrows r²SCAN's band gap by 0.11 eV, and the same change turns the 0.53 eV in HSE06 into 0.42 eV.", "Some polarisation reaches 1 per μm at 0.96 eV, and at 1.32 eV all of them do, a spread of 0.36 eV. By axis, it is first reached at 0.96 eV across c and 1.32 eV along c.", "Up to 8 eV, the mean ε₂, smoothed by 0.1 eV, has peaks of 14 at 1.7 eV, 14 at 2.4 eV and 7.2 at 5.1 eV.", "Light of 589 nm lies above the direct gap, so the index there is the real part of a complex one, which we haven't tested and which can change fast with the wavelength. The mean index doesn't rise from 656 nm to 486, where it is 3.58 and 2.94, so it has no Abbe number.", "Sunlight (AM1.5G) offers 66.8 mA/cm² above the band gap of 0.42 eV, of which a film 500 nm thick on a mirror, with no reflection at its front, absorbs 48.6 by direct transitions. With only the radiative loss of a perfect absorber with that gap, a film's efficiency would be 7.4%. With so indirect a gap a real film also absorbs with a phonon's help, as silicon does, and could be far more efficient.", "Without the coupling, by the same functional and shift, absorption would reach 1 per μm at 1.30 eV, which is 0.77 eV above its band gap of 0.53 eV; the spread between polarisations would be 0.13 eV; at 589 nm the absorption would be 55 per μm and the index 3.80; a film's efficiency would be 8.3%.", "The remaining notes are on the crystal's structure and ground state.", "In r²SCAN+rVV10, a gap as narrow as this crystal's is often half the real one, or less."]}, "run_times": {"this_property": ["r²SCAN single point, 2 runs (6 atoms): 7 s (49 k-points) and 14 s (242 k-points) on 4 vCPUs (Intel Xeon).", "r²SCAN single point with band energies, 2 runs (6 atoms, 121 k-points): 16 s (bands at 27 k-points) and 26 s (bands at 89 k-points) on 4 vCPUs (Intel Xeon).", "HSE06 single point with band energies (6 atoms, 100 k-points, bands at 4 k-points): 26 s on 16 vCPUs (AMD EPYC).", "r²SCAN+SOC single point with band energies (6 atoms, 100 k-points, with a search for the band edges over many further k-points): 12 s on 16 vCPUs (Intel Xeon).", "r²SCAN+SOC ground state and band symmetries (6 atoms, 6×6×6 k-mesh): 75 s on 16 vCPUs (Intel Xeon).", "r²SCAN+SOC single point with independent-particle optics (6 atoms, 392 k-points, 10,584-point k-mesh for the optics, 206 bands): 19 min on 16 vCPUs (Intel Xeon).", "r²SCAN single point with independent-particle optics (6 atoms, 392 k-points, 10,584-point k-mesh for the optics, 103 bands): 93 s on 16 vCPUs (Intel Xeon).", "r²SCAN single point with independent-particle optics (6 atoms, 169 k-points, 103 bands, k·p interpolation between the k-points): 53 s on 4 vCPUs (Intel Xeon).", "Together these used 6.1 vCPU-hours."]}}